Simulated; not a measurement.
{"formula": "La5Sn2OSe", "space_group": "P4/mmm", "property": "magnetic moments under pressure", "method": {"name": "r²SCAN+rVV10, from cells of slightly less and more volume with the shape and atoms relaxed, at 0 K", "program": "dft", "known_error": "In our tests of r²SCAN on three strongly magnetic metals, the net moment's fall with pressure was within 12% of the measured one in two of them, but three times too small in YFe₂, and in 29 crystals whose d ln m/d ln V was 1 or more, another meta-GGA found no magnetic order in half, and typically differed by a factor of two in the rest."}, "notes": ["The values leave out spin–orbit coupling."], "caution": "Some of these results are doubtful; see the notes after them.", "structure": {"cell": {"a": 4.742, "c": 11.916}, "sites": [["La", "1a", 0, 0, 0], ["La", "2e", 0, 0.5, 0.5], ["La", "2h", 0.5, 0.5, 0.2437], ["Sn", "2g", 0, 0, 0.2852], ["O", "1d", 0.5, 0.5, 0.5], ["Se", "1c", 0.5, 0.5, 0]], "relaxed_in": "r²SCAN+rVV10", "starting_structure": "a calculated one from the Alexandria database"}, "values": {"log_moment_slope_with_log_volume": null, "hydrostatic_bulk_modulus_GPa": 63.6}, "ground_state": {"method": "r²SCAN+rVV10", "program": "dft", "energy_above_hull_meV_per_atom": 84, "magnetic_order": "ferromagnetic", "kind_of_order_is_decided_in_this_method": false}, "notes_on_the_results": {"notes": ["With 2% less and more volume (steps of 0.02 in ln V), and the shape and atoms relaxed, in the same magnetic order, the pressure changes by +1.33 and −1.21 GPa, which is a bulk modulus of 63.6 GPa. Each 1% of volume changes a by 0.28% and c by 0.43%.", "The integral of the spin density's size, which is 0.14 μB per atom, changes by +2.82% when squeezed and by −4.77% when stretched. Those make no single slope, as where the spin state changes. The squeezed side alone gives a d ln m/d ln V of −1.41 and the stretched side −2.39, and neither counts as a result.", "The remaining notes are on the crystal's structure and ground state.", "The magnetic order is undecided, since the lowest states are too close to rank with confidence. DFT often gives a metal weak moments that the real one lacks, so this one's may not be real."]}, "run_times": {"this_property": ["r²SCAN+rVV10 relaxation in a fixed cell, 7 runs (9 atoms, 384 k-points, spin-polarised): from 43 s to 83 s (both of those: 4 steps) on 16 vCPUs, summing to 6.7 min."]}}